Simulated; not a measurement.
{"title": "Ge dissolved in V₂N", "series": ["Ge in conducting nitrides, between the sites", "Ge in conducting nitrides, on a metal's site", "Ge in conducting nitrides, on a non-metal's site", "Guests in V₂N, between the sites", "Guests in V₂N, on the N site", "Guests in V₂N, on the V site"], "method": "Plane-wave PAW DFT in our DFT code, in a neutral periodic cell of the ideal crystal, of fixed size, at 0 K, with no zero-point energy or spin–orbit coupling. The learned potential PET-MAD-S 1.6 proposed starting structures, and gives none of the values. r²SCAN relaxed them with quicker settings: a 2×2×2 k-mesh, a smearing of 0.2 eV, coarser grids, larger cores for a host's late metals, and plane waves that fade out around 390 eV. r²SCAN's energies are single points at those structures, on a 6×6×6 mesh (interpolated from a coarser one) with that cutoff at 510 eV and a search for lower electronic and magnetic states, and are extrapolated from a smearing of 0.1 eV to none. PBEsol, RPBE and optB86b-vdW gave single points on the coarse mesh, with spin only where r²SCAN has moments and with those structures stretched to each one's own lattice, and take r²SCAN's correction for the mesh.", "definitions": "A solution energy is that of putting one guest atom in the crystal, and is positive where that costs energy. The guest comes from diamond-cubic Ge. A removed host atom goes to a reservoir at either of two limits. Each is where the host meets that pure element (body-centred cubic V; N₂ gas) or, if that comes first, where the other element's vacancies cost nothing. Each method has its own limits, which are named as in r²SCAN. These are outer bounds, which ignore antisites, the host's other compounds and any that the guest would form. A relaxation volume is by how much the defect would swell the crystal at a fixed shape (which the bulk modulus also assumes), from the cell's pressure. The strain energy is roughly what that swelling would take off the solution energy, and hasn't been taken off. A route's highest saddle includes the making of any vacancy, and so is its activation energy in equilibrium, along its easiest direction. Routes and sites that aren't listed aren't compared, and may be lower.", "known_errors": "These solution energies haven't been checked against measurements. Interstitials' barriers in compounds haven't been checked against measurements. In compounds, activation energies were on average 51% off the measured ones, and 9 of 10 were too high. That misses our mark for the values. In tests, a final mesh 1.6 times as dense moved 9 solution energies by 0.03 eV on average (0.9% of their size, and 0.06 eV at most). Cells of twice the size moved 15 solution energies by 0.05 eV on average (1.4% of their size, and 0.19 eV at most). VASP in our DFT code's place moved 9 solution energies by 0.01 eV on average (0.3% of their size, and 0.03 eV at most).", "doubts": ["Some of these results are doubtful; see the notes after them."], "host": {"name": "V₂N", "structure": "ε-Fe₂N type, a hexagonal metal with half its octahedral holes filled", "space_group": "P-31m (162)", "r²SCAN lattice constants, Å": [4.876, 4.876, 4.515], "r²SCAN bulk modulus, GPa": 287, "supercell": "108 sites, at least 10.75 Å from their images", "formation energy, eV per atom": {"r²SCAN": -1.1, "PBEsol": -1.12, "RPBE": -0.85, "optB86b-vdW": -1.1}, "r²SCAN mean Bader charges, e": {"V": 0.89, "N": -1.79}, "r²SCAN chemical potentials, in eV from the pure elements'": {"V-rich": {"V": 0.0, "N": -3.29}, "N-rich": {"V": -1.64, "N": 0.0}}}, "sites": {"on the V site": {"solution energy, eV": {"against pure V": {"r²SCAN": 3.69, "PBEsol": 3.35, "RPBE": 3.34, "optB86b-vdW": 3.42}, "V-rich": {"r²SCAN": 3.69, "PBEsol": 3.35, "RPBE": 3.34, "optB86b-vdW": 3.42}, "N-rich": {"r²SCAN": 2.05, "PBEsol": 1.67, "RPBE": 2.07, "optB86b-vdW": 1.77}}, "agreement": "r²SCAN, PBEsol, RPBE and optB86b-vdW put its value against pure V from 3.34 to 3.69 eV, a spread of 9% of r²SCAN's value.", "in r²SCAN": {"guest's nearest atoms' distances, Å": {"N": [2.1, 2.22, 2.22], "V": [2.61, 2.66, 2.66]}, "guest's Bader charge, e": -0.05, "guest's Bader volume, Å³": 15.0, "guest's moment, μB": 0.0, "relaxation volume, Å³": 3.4, "those distances in the perfect crystal, Å": {"N": [1.98, 1.98, 1.98]}, "guest's distance from the site, Å": 0.15, "largest move of a host atom, Å": 0.24, "strain energy of the fixed cell, eV": 0.01, "atoms around the guest (x y z from it, Å)": "N -0.88 1.53 1.12; N -0.81 -1.55 -1.36; N 1.75 -0.07 -1.36; V 0.81 -1.40 2.04; V -1.63 -0.02 2.10; V 0.84 1.40 2.10; V -2.43 1.38 -0.10; V 0.03 2.80 -0.10; V -2.40 -1.44 -0.15; V 2.45 1.36 -0.15; V 0.00 -2.85 -0.16; V 2.47 -1.43 -0.16; V -1.57 -0.08 -2.40; V 0.86 1.32 -2.40; V 0.85 -1.47 -2.44; N 1.65 -2.85 0.97; N -3.22 -0.03 -1.28; N 1.64 2.77 -1.28"}}, "on the N site": {"solution energy, eV": {"against pure N": {"r²SCAN": 6.37, "PBEsol": 6.6, "RPBE": 5.69, "optB86b-vdW": 6.44}, "V-rich": {"r²SCAN": 3.08, "PBEsol": 3.23, "RPBE": 3.14, "optB86b-vdW": 3.15}, "N-rich": {"r²SCAN": 6.37, "PBEsol": 6.6, "RPBE": 5.69, "optB86b-vdW": 6.44}}, "agreement": "r²SCAN, PBEsol, RPBE and optB86b-vdW put its value against pure N from 5.69 to 6.60 eV, a spread of 14% of r²SCAN's value.", "in r²SCAN": {"guest's nearest atoms' distances, Å": {"V": [2.28, 2.28, 2.28, 2.28, 2.28, 2.28], "N": [2.9, 2.9, 2.91]}, "guest's Bader charge, e": -1.29, "guest's Bader volume, Å³": 17.7, "guest's moment, μB": 0.0, "relaxation volume, Å³": 15.7, "those distances in the perfect crystal, Å": {"V": [1.98, 1.98, 1.98, 1.98, 1.98, 1.98]}, "guest's distance from the site, Å": 0.0, "largest move of a host atom, Å": 0.33, "strain energy of the fixed cell, eV": 0.2, "atoms around the guest (x y z from it, Å)": "V 0.77 1.68 1.33; V -0.76 1.68 -1.33; V -1.84 -0.18 1.33; V -1.07 -1.50 -1.33; V 1.84 -0.18 -1.33; V 1.07 -1.50 1.33; N 0.00 2.90 0.00; N -2.51 -1.45 0.00; N 2.52 -1.45 0.00; V -1.65 2.84 1.15; V -3.28 0.01 -1.15; V 1.65 2.84 -1.15; V -1.63 -2.85 1.15; V 1.63 -2.85 -1.15; V 3.28 0.01 1.15", "each Wyckoff site's energy over the lowest, with the quicker settings, eV": [["1a", 0.3], ["2d", 0.0]]}}, "added, as an interstitial": {"solution energy, eV": {"r²SCAN": 4.87, "PBEsol": 4.84, "RPBE": 4.77, "optB86b-vdW": 4.7}, "agreement": "r²SCAN, PBEsol, RPBE and optB86b-vdW put it from 4.70 to 4.87 eV, a spread of 3% of r²SCAN's value.", "in r²SCAN": {"form": "The guest lies off the sites, 0.95 Å from the nearest. Empty or shared site: N (0.9 Å from the guest). An atom of N (3.0 Å from the guest) lies off the sites, 1.96 Å from an atom of V.", "guest's nearest atoms' distances, Å": {"V": [2.26, 2.26, 2.26, 2.58, 2.58, 2.58, 2.86, 2.86, 2.86]}, "guest's Bader charge, e": -1.15, "guest's Bader volume, Å³": 17.3, "guest's moment, μB": 0.0, "relaxation volume, Å³": 18.2, "atoms around the guest (x y z from it, Å)": "V -2.21 -0.26 0.41; V 1.33 -1.78 0.42; V 0.87 2.04 0.41; V 1.64 -0.01 -1.98; V -0.83 -1.42 -1.98; V -0.82 1.43 -1.98; V -0.80 -1.39 2.36; V 1.61 0.01 2.36; V -0.81 1.40 2.36; N 0.00 0.00 -3.05; N 2.57 -1.44 -1.02; N -2.54 -1.50 -1.02; N -0.04 2.95 -1.02; N 0.01 -2.89 1.33; N 2.50 1.45 1.33; N -2.51 1.44 1.33; V -1.63 -2.85 0.19; V 3.28 0.02 0.19; V -1.66 2.84 0.19", "strain energy of the fixed cell, eV": 0.27}}}, "compared": {"V-rich": {"lowest of these sites": {"r²SCAN": "N site", "PBEsol": "N site", "RPBE": "N site", "optB86b-vdW": "N site"}, "each route's highest saddle over the guest on its lowest site, eV": {"as an interstitial": {"r²SCAN": 3.87, "PBEsol": 3.39, "RPBE": 3.49, "optB86b-vdW": 3.32}, "by V vacancies": {"r²SCAN": 5.52, "PBEsol": 5.49, "RPBE": 4.82, "optB86b-vdW": 5.34}}, "lowest of these routes": {"r²SCAN": "as an interstitial", "PBEsol": "as an interstitial", "RPBE": "as an interstitial", "optB86b-vdW": "as an interstitial"}}, "N-rich": {"lowest of these sites": {"r²SCAN": "V site", "PBEsol": "V site", "RPBE": "V site", "optB86b-vdW": "V site"}, "each route's highest saddle over the guest on its lowest site, or in a pair with a vacancy where that lies lower, eV": {"as an interstitial": {"r²SCAN": 4.91, "PBEsol": 4.95, "RPBE": 4.56, "optB86b-vdW": 4.7}, "by V vacancies": {"r²SCAN": 3.28, "PBEsol": 3.68, "RPBE": 3.35, "optB86b-vdW": 3.43}}, "such a pair's depth under the lowest site, with its vacancy paid for and with no clusters, eV": {"on V sites": {"r²SCAN": 0.01, "PBEsol": -0.35, "RPBE": -0.23, "optB86b-vdW": -0.16}}, "lowest of these routes": {"r²SCAN": "by V vacancies", "PBEsol": "by V vacancies", "RPBE": "by V vacancies", "optB86b-vdW": "by V vacancies"}}}, "notes_on_the_results": {"doubts": ["The route by V vacancies has doubts, which its own record lists."]}, "run_times": ["r²SCAN relaxation of the perfect supercell, in our DFT code (108 atoms): 55 s on 16 vCPUs (AMD EPYC).", "r²SCAN single points at the full cutoff, on the fine mesh with a search for lower electronic states, and on the coarse mesh, in our DFT code (108 atoms): 657 s on 16 vCPUs (AMD EPYC).", "single points in PBEsol, RPBE, optB86b-vdW, in our DFT code (108 atoms): 103 s on 8 vCPUs (AMD EPYC).", "relaxations of a reference crystal or molecule in each functional, in our DFT code, 8 runs (1 to 9 atoms): 8 to 49 s each on 8 vCPUs (AMD EPYC).", "a search for single sites' forms with the learned potential PET-MAD-S 1.6, which only proposes structures, 2 runs (108 atoms): 78 to 156 s each on 4 vCPUs (AMD EPYC).", "r²SCAN relaxations of one site, in our DFT code, 2 runs (108 atoms): 99 to 210 s each on 8 vCPUs (AMD EPYC 9755, Intel Xeon 6975P-C).", "r²SCAN single points at the full cutoff, on the fine mesh with a search for lower electronic states, and on the coarse mesh, in our DFT code, 6 runs (108 to 109 atoms): 34 to 47 s each on one H100.", "single points in PBEsol, RPBE, optB86b-vdW, in our DFT code, 3 runs (108 to 109 atoms): 11 to 22 s each on one H100.", "a search for forms and paths with the learned potential PET-MAD-S 1.6, which only proposes structures (109 atoms): 1,988 s on 8 vCPUs (Intel Xeon).", "a stretch of the search for the lowest path, which is many r²SCAN relaxations and elastic bands, in our DFT code (109 atoms): 152 s on one H100."]}